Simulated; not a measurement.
{"formula": "CsPbAsO4", "space_group": "P2_1/m", "property": "band gap", "method": {"name": "HSE06, without phonons or spin–orbit coupling, but for the values that name the coupling", "program": "dft", "known_error": "In our tests on 56 compounds of Tl, Pb or Bi, HSE06 without spin–orbit coupling missed the measured gap by 0.5 eV on average, and was usually too wide."}, "notes": ["HSE06's band edges were sought on its k-mesh, at points where the ground state's bands lie at or near their edges, and where its own levels pointed to a narrower gap. So a place that symmetry doesn't fix is usually taken from those bands, and is only rough.", "The change that spin–orbit coupling makes to the gap is from HSE06 made self-consistent with it.", "In our tests on 16 gaps under 4 eV, HSE06 with the coupling was 0.2 eV narrower than measured on average, and it can be 1 eV narrower in an ionic crystal.", "Coordinates of k are in the reciprocal axes of the conventional cell."], "caution": "The crystal's structure or ground state is in some doubt; see the notes after the results.", "structure": {"cell": {"a": 6.554, "b": 6.004, "c": 8.106, "beta": 111.72}, "sites": [["Cs", "2e", 0.1963, 0.25, 0.4604], ["Pb", "2e", 0.2837, 0.25, 0.9967], ["As", "2e", 0.7668, 0.25, 0.8188], ["O", "2e", 0.9143, 0.25, 0.6882], ["O", "2e", 0.9483, 0.25, 0.0346], ["O", "4f", 0.3977, 0.5214, 0.2165]], "relaxed_in": "r²SCAN", "starting_structure": "a calculated one from the Alexandria database"}, "values": {"band_gap_eV": 4.73, "gap_type": "indirect", "valence_top_at": "near k = (0.5, 0.31, 0)", "conduction_bottom_at": "near k = (0.49, 0.4, −0.49)", "least_direct_gap_eV": 4.78, "least_direct_gap_at": "near k = (0.49, 0.38, −0.48)", "band_gap_with_spin_orbit_eV": 4.51, "least_direct_gap_with_spin_orbit_eV": 4.56}, "ground_state": {"method": "r²SCAN", "program": "dft", "energy_above_hull_meV_per_atom": 18, "band_gap_eV": 3.98, "band_gap_with_spin_orbit_eV": 3.75, "magnetic_order": "none"}, "notes_on_the_results": {"notes": ["The remaining notes are on the crystal's structure and ground state.", "The crystal lies 18 meV per atom above another structure of this formula, one built by analogy with a form of CsPbPO₄, in space group Pnma."]}, "run_times": {"this_property": ["HSE06 single point with band energies, 2 runs (14 atoms): 9 s (18 k-points, bands at 3 k-points) and 22 s (3×3×3 k-mesh, bands at 10 k-points) on 16 vCPUs.", "HSE06+SOC single point with band energies (14 atoms, 18 k-points, bands at 3 k-points): 2.2 min on 16 vCPUs (Intel Xeon).", "Together these used 43 vCPU-minutes."]}}